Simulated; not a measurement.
{"formula": "YInO3", "space_group": "P6_3cm", "property": "the electronic and static permittivities, Born charges and optical vibrations at Γ", "method": {"name": "the dielectric response, starting from the crystal as relaxed in r²SCAN+D3", "program": "our DFT code", "run_in": "r²SCAN+D3", "as_run": ["Our DFT code calculated the response to a field and the vibrations at Γ by perturbation theory in r²SCAN+D3, for the relaxed crystal."], "by_quantity": ["birefringence: r²SCAN+D3, of the electrons alone, at long wavelengths; in size", "refractive index: r²SCAN+D3, of the electrons alone, at long wavelengths"], "in_general": "Perturbation theory gives the electronic permittivity and, except in most magnets, the Born charges. Where it can't take the ground state's functional, another stands in. Harmonic vibrations give the ions' part. Against measurements, r²SCAN's electronic permittivity was typically 5% off (HSE06's 2%), at worst 31% high or 66% low, and the top frequency 3%. Across 120 crystals, r²SCAN's static permittivity was typically 4% off below 20, and 21% above. Our DFT code gives the electrons' response and force constants. A repeat uses VASP. Our own scripts take slopes where runs give only forces or Berry phases, impose symmetry and sum rules, find the modes, and apply Gonze and Lee's formulas."}, "notes": ["Our DFT code calculated the response to a field and the vibrations at Γ by perturbation theory in r²SCAN+D3, for the relaxed crystal."], "values": {"electronic_permittivity": 4.05, "static_permittivity": 12.4, "refractive_index": 2.012, "birefringence": 0.027, "lowest_optical_vibration_at_Γ_in_cm⁻¹": 75, "highest_vibration_at_Γ_without_the_longitudinal_shift_in_cm⁻¹": 647, "highest_vibration_at_Γ_with_the_longitudinal_shift_in_cm⁻¹": 657}, "structure": {"cell": {"a": 6.271, "c": 12.244}, "sites": [["Y", "2a", 0, 0, 0], ["Y", "4b", "1/3", "2/3", 0.0359], ["In", "6c", 0.3334, 0, 0.2704], ["O", "2a", 0, 0, 0.3025], ["O", "4b", "1/3", "2/3", 0.2422], ["O", "6c", 0.3055, 0, 0.0992], ["O", "6c", 0.3626, 0, 0.4398]], "relaxed_in": "r²SCAN+D3", "starting_structure": "a measured one from the Crystallography Open Database"}, "notes_on_the_results": {"notes": ["Electronic permittivity ε∞, with the ions held: 4.01 in the plane of a and b and 4.12 along c, with a mean of 4.05. Well below the gap and above the vibrations, the mean gives a refractive index of 2.012, and the birefringence is 0.027, with the higher index for a field along c.", "Born charges in e, as means over directions, with their range over an element's sites: Y +3.74 to +3.75, In +3.09, O −2.36 to −2.16.", "Static permittivity, with the ions free and the cell held: 12.5 in the plane of a and b and 12.3 along c, with a mean of 12.4. Of the 8.36 that the ions add to the mean, 4.74 comes from the vibration at 291 cm⁻¹ (kinetic energy 81% O and 16% Y), 0.78 from that at 332 cm⁻¹ (59% O and 35% In) and 0.75 from that at 218 cm⁻¹ (70% O and 25% Y). The lowest vibration that adds 0.1 or more is at 159 cm⁻¹ (94% Y), and adds 0.20. The polar vibrations' mean frequency, weighted by what each adds and taken over inverse squares, is 287 cm⁻¹.", "Optical vibrations at Γ, without the longitudinal shift, run from 75 to 647 cm⁻¹, and number 87. The lowest one's kinetic energy is 64% In, 24% Y and 12% O, and the highest one's 90% O. With the field that a long polar wave brings, the highest frequency in any direction is 657 cm⁻¹, and that vibration's kinetic energy is 86% O."]}, "run_times": {"this_calculation": ["Our DFT code, r²SCAN+D3 DFPT Γ-point phonons, permittivity and Born charges with their ground state (30 atoms, 75 k-points, further k-points of its own for the field's response): 1.9 min on 16 vCPUs (AMD EPYC)."]}}